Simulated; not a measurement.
{"formula": "Mg2PN3", "space_group": "Cmc2_1", "property": "shifts of the vibrations at Γ with pressure", "method": {"name": "harmonic modes at Γ, from force constants by perturbation theory in r²SCAN, in cells with 2% less and more volume, with the shape and atoms relaxed", "program": "The DFT code, with our own scripts for the modes and their slopes", "known_error": "In our tests on 14 insulators without moments, half of 62 measured slopes, all under 10 cm⁻¹ per GPa, were met within 0.4, and nine in ten within 1.1."}, "notes": ["A Grüneisen parameter is −d ln ν/d ln V, and a slope is that times the frequency over the bulk modulus, both at zero pressure and 0 K.", "Polar modes are taken at their transverse frequencies.", "In our tests, two codes' Grüneisen parameters differed by up to 0.15 for lines above 170 cm⁻¹, and mostly by up to 0.4 for those from 90 to 150, and none under 90 was compared.", "The remaining notes are on the crystal's structure and ground state.", "The gap in r²SCAN is typically 20 to 30% too narrow, by our tests."], "structure": {"cell": {"a": 9.724, "b": 5.653, "c": 4.707}, "sites": [["Mg", "8b", 0.1633, 0.1662, 0], ["P", "4a", 0, 0.338, 0.4778], ["N", "4a", 0, 0.3901, 0.1233], ["N", "8b", 0.1405, 0.1969, 0.5496]], "relaxed_in": "r²SCAN", "starting_structure": "a calculated one from the Materials Project"}, "values": {"highest_mode_slope_cm-1_per_GPa": 5.1, "highest_mode_gruneisen_parameter": 0.81, "least_gruneisen_parameter_of_modes_from_50_cm-1": 0.35, "modes": [{"frequency_cm-1": 241, "symmetry": "A2", "allowed_in": "Raman", "gruneisen_parameter": 0.58, "slope_cm-1_per_GPa": 0.9, "kinetic_energy_and_motion": "Mg 61%, N 30%"}, {"frequency_cm-1": 275, "symmetry": "A1", "allowed_in": "Raman and infrared", "gruneisen_parameter": 1.23, "slope_cm-1_per_GPa": 2.1, "kinetic_energy_and_motion": "Mg 60%, N 24%, P 17%"}, {"frequency_cm-1": 391, "symmetry": "A1", "allowed_in": "Raman and infrared", "gruneisen_parameter": 1.14, "slope_cm-1_per_GPa": 2.8, "kinetic_energy_and_motion": "Mg 95%"}, {"frequency_cm-1": 450, "symmetry": "A1", "allowed_in": "Raman and infrared", "gruneisen_parameter": 1.58, "slope_cm-1_per_GPa": 4.5, "kinetic_energy_and_motion": "N 42%, Mg 40%, P 17%"}, {"frequency_cm-1": 503, "symmetry": "A1", "allowed_in": "Raman and infrared", "gruneisen_parameter": 0.8, "slope_cm-1_per_GPa": 2.5, "kinetic_energy_and_motion": "N 52%, P 44%"}, {"frequency_cm-1": 642, "symmetry": "A1", "allowed_in": "Raman and infrared", "gruneisen_parameter": 0.95, "slope_cm-1_per_GPa": 3.8, "kinetic_energy_and_motion": "N 81%, P 17%"}, {"frequency_cm-1": 648, "symmetry": "B2", "allowed_in": "Raman and infrared", "gruneisen_parameter": 0.35, "slope_cm-1_per_GPa": 1.4, "kinetic_energy_and_motion": "P 55%, N 43%"}, {"frequency_cm-1": 661, "symmetry": "A1", "allowed_in": "Raman and infrared", "gruneisen_parameter": 1.06, "slope_cm-1_per_GPa": 4.4, "kinetic_energy_and_motion": "N 66%, P 34%"}, {"frequency_cm-1": 905, "symmetry": "A1", "allowed_in": "Raman and infrared", "gruneisen_parameter": 1.3, "slope_cm-1_per_GPa": 7.4, "kinetic_energy_and_motion": "N 90%; stretches P–N"}, {"frequency_cm-1": 1003, "symmetry": "A1", "allowed_in": "Raman and infrared", "gruneisen_parameter": 0.81, "slope_cm-1_per_GPa": 5.1, "kinetic_energy_and_motion": "N 80%, P 20%; stretches P–N"}], "other_modes_as_cm-1_and_gruneisen_parameter": [[261, 1.13], [262, 0.56], [272, 1.24], [316, 0.74], [322, 0.63], [341, 1.02], [346, 1.33], [376, 1.02], [403, 1.39], [413, 1.41], [417, 1.62], [439, 1.24], [448, 1.17], [479, 1.39], [549, 1.19], [556, 0.89], [589, 1.12], [651, 0.82], [779, 1.17], [896, 1.1], [973, 1.02], [979, 0.91], [982, 0.89]], "bulk_modulus_GPa": 159, "percent_change_of_axes_for_1_percent_of_volume": {"a": 0.26, "b": 0.24, "c": 0.49}}, "ground_state": {"method": "r²SCAN", "program": "dft", "energy_above_hull_meV_per_atom": 0, "magnetic_order": "none"}, "notes_on_the_results": {"notes": ["A separate calculation of its harmonic spectrum, by frozen waves, found no imaginary mode at its own wavevectors."]}, "run_times": {"this_property": ["r²SCAN relaxation in a fixed cell, 6 runs (12 atoms, 288 k-points): from 7 s (2 steps) to 41 s (6 steps) on 16 vCPUs, summing to 2.2 min.", "r²SCAN DFPT Γ-point phonons with their ground state, 3 runs (12 atoms, 72 k-points): 57 to 90 s each on 16 vCPUs, summing to 3.5 min.", "Together these used 92 vCPU-minutes."]}}